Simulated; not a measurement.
{"formula": "Ag2GaSbS4", "space_group": "Pmn2_1", "property": "spontaneous polarisation and its reversal", "method": {"name": "r²SCAN, by the Berry phase along a path from a relaxed non-polar structure, at 0 K", "program": "The DFT code, with our own scripts for that structure, the path, the branch and the barrier", "known_error": "In our tests on 22 ferroelectric phases, the polarisation at 0 K was typically 28% from the one measured at finite temperature and usually too high, by half or more in all five with barriers under 5 meV per atom. At worst it was 6.6 times the measured one in SrBi₂Ta₂O₉ and 3.5 times in Sn₂P₂S₆, or 1.9 and 2.3 times other published values, which we took up only after seeing those misses. No measurement tests the barrier or the field."}, "notes": ["The polarisation is the change from the reference, a non-polar structure halfway to the reversed crystal, on the one branch that the Berry phase follows over 7 points of a path from there to the crystal, which are interpolated and not relaxed. It is the charge that this route carries, and one that moves other atoms, or turns whole molecules, can give another size or the opposite sign.", "The reference was relaxed with its symmetry held, and is given with its own axes, origin and order of sites.", "The shifts of the crystal's sites run from the reference to the crystal, and are measured from the mean of the S atoms.", "The reference is the top of the path. Another route could be easier.", "The ideal field comes from the path's steepest slope of the energy against the polarisation, with the whole crystal turning over at once. Real crystals switch at far lower fields, by moving the walls between domains, if they don't break down first.", "The search went on to far references, which take a large shear, or a shift of over 1.2 Å for some atom or 0.56 Å as a root mean square.", "Of five far references that were found, DFT was given only the two that a learned potential, PET-OMat, chose after relaxing each itself. No value here is the potential's.", "References were sought only in the crystal's primitive cell. An antipolar order that needs a larger cell wasn't tried, and could lie far lower, even below the crystal.", "The values leave out spin–orbit coupling.", "The remaining notes are on the crystal's structure and ground state.", "r²SCAN puts Cu's and Ag's filled d levels too high, so such a compound's gap is typically 0.6 to 1.1 eV too narrow, and can close."], "values": {"spontaneous_polarisation_μC_per_cm2": 53.9, "switching_barrier_upper_bound_meV_per_atom": 84.9, "polar_well_depth_upper_bound_meV_per_atom": 84.9, "ideal_switching_field_upper_bound_MV_per_cm": 22.6, "its_components_along_the_axes_μC_per_cm2": {"c": 53.9}, "quanta_between_branches_μC_per_cm2": {"c": 27.0}, "shifts_along_the_polarisation_Å": {"Ag": 0.7, "Ga": 0.68, "Sb": 0.52, "S1": -0.1, "S2": -0.1, "S3": 0.1}, "reference_band_gap_eV": 0.29, "reference_energy_above_the_crystal_meV_per_atom": 84.9, "reference_structure": {"space_group": "Pmmn", "origin_choice": 2, "cell": {"a": 5.525, "b": 9.28, "c": 7.018}, "sites": [["Ag", "4e", 0.25, 0.5102, 0.1818], ["Ga", "2a", 0.25, 0.25, 0.6479], ["Sb", "2b", 0.25, 0.75, 0.725], ["S", "2a", 0.25, 0.25, 0.3239], ["S", "2b", 0.25, 0.75, 0.3823], ["S", "4e", 0.25, 0.0403, 0.8101]]}}, "structure": {"cell": {"a": 9.024, "b": 6.586, "c": 6.236}, "sites": [["Ag", "4b", 0.2443, 0.1884, 0], ["Ga", "2a", 0, 0.3508, 0.4972], ["Sb", "2a", 0, 0.7246, 0.9722], ["S", "2a", 0, 0.3596, 0.8721], ["S", "2a", 0, 0.6798, 0.3718], ["S", "4b", 0.2118, 0.1937, 0.4049]], "relaxed_in": "r²SCAN", "starting_structure": "a calculated one from the Alexandria database"}, "ground_state": {"method": "r²SCAN", "program": "dft", "energy_above_hull_meV_per_atom": 62, "magnetic_order": "none"}, "notes_on_the_results": {"notes": ["The path has a gap at every point that was calculated.", "A far one, in space group I4/mmm, lies 188 meV per atom above the crystal. It gives no polarisation, since it has no gap, or one under 0.15 eV, in r²SCAN (whose gaps are usually too narrow)."]}, "run_times": {"this_property": ["r²SCAN relaxation, 2 runs (16 atoms, 24 k-points): 41 s (12 steps) and 43 s (10 steps) on 4 vCPUs (AMD EPYC).", "r²SCAN relaxation, 5 runs (16 atoms): from 9 s (48 k-points, 6 steps) to 48 s (24 k-points, 29 steps) on 16 vCPUs (AMD EPYC), summing to 1.8 min.", "r²SCAN single point (16 atoms, 120 k-points): 28 s on 4 vCPUs (AMD EPYC).", "r²SCAN single point (16 atoms, 96 k-points): 13 s on 16 vCPUs (AMD EPYC).", "r²SCAN single point with band energies, 2 runs (16 atoms, 72 k-points): 9 s (bands at 25 k-points) and 18 s (bands at 90 k-points) on 16 vCPUs (AMD EPYC).", "r²SCAN single point with band energies, 4 runs (16 atoms, 72 k-points): from 20 s (bands at 6 k-points) to 25 s (bands at 8 k-points) on 4 vCPUs (AMD EPYC), summing to 91 s.", "r²SCAN single point with Berry-phase polarisation, 7 runs (16 atoms, 120 k-points): 33 to 44 s each on 4 vCPUs (AMD EPYC), summing to 4.5 min.", "The learned potential PET-OMat, screening of polarisation-switching paths (16 atoms, 5 paths): 25 s on 4 vCPUs (Intel Xeon).", "Together these used 73 vCPU-minutes."]}}